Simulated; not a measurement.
{"formula": "TaOBr2Cl", "space_group": "C2/m", "property": "orbital make-up of the electronic states", "method": {"name": "r²SCAN+rVV10, with Löwdin's projections of the states", "program": "our DFT code", "known_error": "In our tests on 61 crystals, our DFT code and VASP agreed within 0.05 eV on a centre and 1 point on a share nine times in ten, but another choice of orbitals often changes a share by 10 to 60% of itself, and typically moves a centre by 0.1 eV, or by 0.3 for an early metal's d and 0.7 for a metal's p."}, "notes": ["Our DFT code projects the states on free atoms' orbitals, made orthogonal by Löwdin's method, and our own script averages over energy, so counts and shares are approximate.", "A shell's centre is the mean energy of the middle 80% of its filled states, over all its element's atoms, and its marks are the means around their 10% and 90% points. Its count includes its share of the bonds, so a formally empty shell has one too.", "What a shell has below the lowest energy that is counted, as in the 2s bands of N, O and F, is left out, so its count can be short.", "Energies are from the valence-band top, and states are counted down to −12 eV. A shell may have gaps between its marks, so its centre is a mean and needn't be a level. Weight in a distant band can pull a mark far out, and the centre too.", "The shares of the highest filled and the lowest empty state are means over any states that are degenerate with them. Those within 0.3 eV can differ, since a flatter band nearby can outweigh that state.", "The rest of the states lies in shells that aren't named, such as most elements' outer s, or in no orbital, as between the atoms. Most metals' empty p shells aren't projected on, so their neighbours' counts and shares take in part of that weight.", "These states are calculated without spin–orbit coupling, which would split Br 4p and Ta 5d.", "The remaining notes are on the crystal's structure and ground state.", "The gap of a halide in r²SCAN+rVV10 is typically 25 to 35% too narrow, by our tests.", "With spin–orbit coupling a gap in r²SCAN+rVV10 is usually too narrow, so it needn't be nearer the real one than the gap without."], "structure": {"cell": {"a": 13.228, "b": 3.804, "c": 11.538, "beta": 121.75}, "sites": [["Ta", "4i", 0.132, 0, 0.2016], ["O", "4i", 0.3808, 0, 0.8197], ["Br", "4i", 0.1081, 0, 0.9543], ["Br", "4i", 0.3469, 0, 0.31], ["Cl", "4i", 0.1157, 0, 0.3885]], "relaxed_in": "r²SCAN+rVV10", "starting_structure": "a calculated one from the Open Quantum Materials Database"}, "values": {"filled_shells": {"Ta 5d": {"electrons_per_atom": 2.7, "centre_eV": -3.32, "lower_mark_eV": -4.9, "upper_mark_eV": -1.5}, "O 2p": {"electrons_per_atom": 4.8, "centre_eV": -3.14, "lower_mark_eV": -5.5, "upper_mark_eV": -0.8}, "Br 4p": {"electrons_per_atom": 5.2, "centre_eV": -1.55, "lower_mark_eV": -3.6, "upper_mark_eV": -0.4}, "Cl 3p": {"electrons_per_atom": 5.3, "centre_eV": -2.26, "lower_mark_eV": -3.9, "upper_mark_eV": -0.9}}, "shares_within_0.3_eV_of_the_valence_band_top_percent": {"Br 4p": 86, "O 2p": 9, "Cl 3p": 2, "Ta 5d": 2, "the rest": 1}, "shares_within_0.3_eV_of_the_conduction_band_bottom_percent": {"Ta 5d": 72, "Br 4p": 14, "Cl 3p": 10, "the rest": 3}, "shares_of_the_highest_filled_state_percent": {"Br 4p": 88, "O 2p": 9, "Cl 3p": 1, "Ta 5d": 1, "the rest": 1}, "shares_of_the_lowest_empty_state_percent": {"Ta 5d": 82, "Br 4p": 10, "Cl 3p": 7, "the rest": 1}}, "ground_state": {"method": "r²SCAN+rVV10", "program": "our DFT code", "energy_above_hull_meV_per_atom": 2, "magnetic_order": "none"}, "run_times": {"this_property": ["Our DFT code, r²SCAN+rVV10 single point with density of states (10 atoms, 7×7×7 k-mesh, 16×16×16 k-mesh for the density of states): 49 s on 16 vCPUs (AMD EPYC)."]}}